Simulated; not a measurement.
{"series": "A molecule breaks one of a surface atom's bonds (the etchant: HCOOH; the proton's relay: none; the surface: amorphous SiO₂ with 4.1 OH per nm²; the site: 1; the atom's end groups at first: F; the kind of bond: one to the solid; the earlier steps' gas: HF)", "what_changes": "the number of earlier steps on that atom", "about": "These values are gathered from the members' own records, and the series may have further members that aren't given here. A pair of members is compared in the methods that have both. The methods disagree on it if two put it in opposite orders, each by more than any stated margin, and it's otherwise too close to tell if one is within that margin. Signs are counted likewise. A percentage is null where the mean size is within the margin. Agreement between methods doesn't show that they're right.", "quantities": [{"quantity": "the barrier from the lowest earlier minimum on the surface to the saddle, in eV", "methods_and_checks": ["Plane-wave PAW DFT on slabs in VASP 6.6.1, with no zero-point terms. A learned potential proposed the structures, r²SCAN+rVV10 converged them, and any other method is a single point on those. Where 17 saddles from the same search were set against experiments, mostly for small molecules on silicon and metals, r²SCAN+rVV10's energy from the gas was off by 0.38 eV on average (70% of their mean size), and too low in 16. Against seven measured activation energies of eliminations from silanes, halodisilanes and germanes in the gas, r²SCAN+rVV10 with zero-point terms was off by 0.18 eV on average (8%), and missed our mark on the changes between like reactions (0.28 eV off, or about 100% of their mean size). On those molecules ωB97M-V (7%) and CCSD(T) (5%) met our marks. The highest step of one atom's removal didn't predict the measured activation energies of eight whole etches of Si and SiO₂, and missed our mark. Three of those, all by halogens or their atoms, had a stage for which no path to a stable product was found, and the other five were off by 0.8 eV on average (about 80%). These checks, and any counts of repeated searches, are from calculations in our DFT code, another code. The quickest 26 of 28 steps that were searched afresh in both codes had the same sort of outcome, though in one a search found only a part of the path. Their r²SCAN+rVV10 barriers and other energies differed by a mean 0.018 eV (under 2%), and by at most 0.05 eV but for two reaction energies (0.13 and 0.28 eV), whose searches probably found different products. The other 2 weren't compared. RPBE has no dispersion term, so can put a state that dispersion binds, as it does a large adsorbed molecule, far too high. The methods' agreement is therefore also counted without it. A value “on a cluster” is a hybrid's on the slab, corrected to the named method on a cluster that is cut from it, and so isn't independent of that hybrid's."], "members": [{"member": "0, (*O)₃SiF, bond to *O (a back bond)", "note": "Its own record lists a doubt. It counts from a form of the surface 0.14 eV below the prepared one.", "r²SCAN+rVV10": 1.15, "CCSD(T) on a cluster": 1.36, "HSE06-D3(BJ)": 1.28, "rev-vdW-DF2": 1.12, "RPBE": 1.24, "ωB97M-V on a cluster": 1.27}, {"member": "1, (*O)₂SiF₂, bond to *O (a back bond)", "note": "Its own record lists a doubt.", "r²SCAN+rVV10": 0.86, "CCSD(T) on a cluster": 0.97, "HSE06-D3(BJ)": 0.94, "rev-vdW-DF2": 0.89, "RPBE": 1.04, "ωB97M-V on a cluster": 0.89}, {"member": "2, (*O)SiF₃, bond to *O (a back bond)", "note": "Only a later part of the step has a saddle."}], "agreement": {"margin": 0.03, "all methods but CCSD(T) on a cluster and RPBE and ωB97M-V on a cluster": {"on_each_member's_sign": {"agree": 2, "disagree": 0}, "on_each_pair's_order": {"agree": 1, "disagree": 0}}, "all methods": {"on_each_member's_sign": {"agree": 2, "disagree": 0}, "on_each_pair's_order": {"agree": 1, "disagree": 0}}, "HSE06-D3(BJ) against r²SCAN+rVV10": {"on_each_member's_sign": {"agree": 2, "disagree": 0}, "on_each_pair's_order": {"agree": 1, "disagree": 0}, "mean_difference": 0.105, "mean_absolute_difference_as_percent_of_the_mean_size": 10.4, "mean_absolute_difference_in_changes_between_members_as_percent_of_their_mean_size": 17.2}, "rev-vdW-DF2 against r²SCAN+rVV10": {"on_each_member's_sign": {"agree": 2, "disagree": 0}, "on_each_pair's_order": {"agree": 1, "disagree": 0}, "mean_difference": 0.0, "mean_absolute_difference_as_percent_of_the_mean_size": 3.0, "mean_absolute_difference_in_changes_between_members_as_percent_of_their_mean_size": 20.7}, "CCSD(T) on a cluster against r²SCAN+rVV10": {"on_each_member's_sign": {"agree": 2, "disagree": 0}, "on_each_pair's_order": {"agree": 1, "disagree": 0}, "mean_difference": 0.16, "mean_absolute_difference_as_percent_of_the_mean_size": 15.9, "mean_absolute_difference_in_changes_between_members_as_percent_of_their_mean_size": 34.5}, "RPBE against r²SCAN+rVV10": {"on_each_member's_sign": {"agree": 2, "disagree": 0}, "on_each_pair's_order": {"agree": 1, "disagree": 0}, "mean_difference": 0.135, "mean_absolute_difference_as_percent_of_the_mean_size": 13.4, "mean_absolute_difference_in_changes_between_members_as_percent_of_their_mean_size": 31.0}, "ωB97M-V on a cluster against r²SCAN+rVV10": {"on_each_member's_sign": {"agree": 2, "disagree": 0}, "on_each_pair's_order": {"agree": 1, "disagree": 0}, "mean_difference": 0.075, "mean_absolute_difference_as_percent_of_the_mean_size": 7.5, "mean_absolute_difference_in_changes_between_members_as_percent_of_their_mean_size": 31.0}}}, {"quantity": "the largest rise on the whole way from the reactants to the products, any desorption included, in eV", "methods_and_checks": ["Plane-wave PAW DFT on slabs in VASP 6.6.1, with no zero-point terms. A learned potential proposed the structures, r²SCAN+rVV10 converged them, and any other method is a single point on those. Where 17 saddles from the same search were set against experiments, mostly for small molecules on silicon and metals, r²SCAN+rVV10's energy from the gas was off by 0.38 eV on average (70% of their mean size), and too low in 16. Against seven measured activation energies of eliminations from silanes, halodisilanes and germanes in the gas, r²SCAN+rVV10 with zero-point terms was off by 0.18 eV on average (8%), and missed our mark on the changes between like reactions (0.28 eV off, or about 100% of their mean size). On those molecules ωB97M-V (7%) and CCSD(T) (5%) met our marks. The highest step of one atom's removal didn't predict the measured activation energies of eight whole etches of Si and SiO₂, and missed our mark. Three of those, all by halogens or their atoms, had a stage for which no path to a stable product was found, and the other five were off by 0.8 eV on average (about 80%). These checks, and any counts of repeated searches, are from calculations in our DFT code, another code. The quickest 26 of 28 steps that were searched afresh in both codes had the same sort of outcome, though in one a search found only a part of the path. Their r²SCAN+rVV10 barriers and other energies differed by a mean 0.018 eV (under 2%), and by at most 0.05 eV but for two reaction energies (0.13 and 0.28 eV), whose searches probably found different products. The other 2 weren't compared. RPBE has no dispersion term, so can put a state that dispersion binds, as it does a large adsorbed molecule, far too high. The methods' agreement is therefore also counted without it. A value “on a cluster” is a hybrid's on the slab, corrected to the named method on a cluster that is cut from it, and so isn't independent of that hybrid's."], "members": [{"member": "0, (*O)₃SiF, bond to *O (a back bond)", "note": "Its own record lists a doubt. It counts from a form of the surface 0.14 eV below the prepared one.", "r²SCAN+rVV10": 1.15, "CCSD(T) on a cluster": 1.36, "HSE06-D3(BJ)": 1.28, "rev-vdW-DF2": 1.12, "RPBE": 1.24, "ωB97M-V on a cluster": 1.27}, {"member": "1, (*O)₂SiF₂, bond to *O (a back bond)", "note": "Its own record lists a doubt.", "r²SCAN+rVV10": 0.86, "CCSD(T) on a cluster": 0.97, "HSE06-D3(BJ)": 0.94, "rev-vdW-DF2": 0.89, "RPBE": 1.04, "ωB97M-V on a cluster": 0.89}, {"member": "2, (*O)SiF₃, bond to *O (a back bond)", "note": "Only a later part of the step has a saddle."}], "agreement": {"margin": 0.03, "all methods but CCSD(T) on a cluster and RPBE and ωB97M-V on a cluster": {"on_each_member's_sign": {"agree": 2, "disagree": 0}, "on_each_pair's_order": {"agree": 1, "disagree": 0}}, "all methods": {"on_each_member's_sign": {"agree": 2, "disagree": 0}, "on_each_pair's_order": {"agree": 1, "disagree": 0}}, "HSE06-D3(BJ) against r²SCAN+rVV10": {"on_each_member's_sign": {"agree": 2, "disagree": 0}, "on_each_pair's_order": {"agree": 1, "disagree": 0}, "mean_difference": 0.105, "mean_absolute_difference_as_percent_of_the_mean_size": 10.4, "mean_absolute_difference_in_changes_between_members_as_percent_of_their_mean_size": 17.2}, "rev-vdW-DF2 against r²SCAN+rVV10": {"on_each_member's_sign": {"agree": 2, "disagree": 0}, "on_each_pair's_order": {"agree": 1, "disagree": 0}, "mean_difference": 0.0, "mean_absolute_difference_as_percent_of_the_mean_size": 3.0, "mean_absolute_difference_in_changes_between_members_as_percent_of_their_mean_size": 20.7}, "CCSD(T) on a cluster against r²SCAN+rVV10": {"on_each_member's_sign": {"agree": 2, "disagree": 0}, "on_each_pair's_order": {"agree": 1, "disagree": 0}, "mean_difference": 0.16, "mean_absolute_difference_as_percent_of_the_mean_size": 15.9, "mean_absolute_difference_in_changes_between_members_as_percent_of_their_mean_size": 34.5}, "RPBE against r²SCAN+rVV10": {"on_each_member's_sign": {"agree": 2, "disagree": 0}, "on_each_pair's_order": {"agree": 1, "disagree": 0}, "mean_difference": 0.135, "mean_absolute_difference_as_percent_of_the_mean_size": 13.4, "mean_absolute_difference_in_changes_between_members_as_percent_of_their_mean_size": 31.0}, "ωB97M-V on a cluster against r²SCAN+rVV10": {"on_each_member's_sign": {"agree": 2, "disagree": 0}, "on_each_pair's_order": {"agree": 1, "disagree": 0}, "mean_difference": 0.075, "mean_absolute_difference_as_percent_of_the_mean_size": 7.5, "mean_absolute_difference_in_changes_between_members_as_percent_of_their_mean_size": 31.0}}}, {"quantity": "the saddle's energy from the gas, in eV", "methods_and_checks": ["Plane-wave PAW DFT on slabs in VASP 6.6.1, with no zero-point terms. A learned potential proposed the structures, r²SCAN+rVV10 converged them, and any other method is a single point on those. Where 17 saddles from the same search were set against experiments, mostly for small molecules on silicon and metals, r²SCAN+rVV10's energy from the gas was off by 0.38 eV on average (70% of their mean size), and too low in 16. Against seven measured activation energies of eliminations from silanes, halodisilanes and germanes in the gas, r²SCAN+rVV10 with zero-point terms was off by 0.18 eV on average (8%), and missed our mark on the changes between like reactions (0.28 eV off, or about 100% of their mean size). On those molecules ωB97M-V (7%) and CCSD(T) (5%) met our marks. The highest step of one atom's removal didn't predict the measured activation energies of eight whole etches of Si and SiO₂, and missed our mark. Three of those, all by halogens or their atoms, had a stage for which no path to a stable product was found, and the other five were off by 0.8 eV on average (about 80%). These checks, and any counts of repeated searches, are from calculations in our DFT code, another code. The quickest 26 of 28 steps that were searched afresh in both codes had the same sort of outcome, though in one a search found only a part of the path. Their r²SCAN+rVV10 barriers and other energies differed by a mean 0.018 eV (under 2%), and by at most 0.05 eV but for two reaction energies (0.13 and 0.28 eV), whose searches probably found different products. The other 2 weren't compared. RPBE has no dispersion term, so can put a state that dispersion binds, as it does a large adsorbed molecule, far too high. The methods' agreement is therefore also counted without it. A value “on a cluster” is a hybrid's on the slab, corrected to the named method on a cluster that is cut from it, and so isn't independent of that hybrid's."]}, {"quantity": "the adsorption energy, in eV", "methods_and_checks": ["Plane-wave PAW DFT on slabs in VASP 6.6.1, with no zero-point terms. A learned potential proposed the structures, r²SCAN+rVV10 converged them, and any other method is a single point on those. Where 17 saddles from the same search were set against experiments, mostly for small molecules on silicon and metals, r²SCAN+rVV10's energy from the gas was off by 0.38 eV on average (70% of their mean size), and too low in 16. Against seven measured activation energies of eliminations from silanes, halodisilanes and germanes in the gas, r²SCAN+rVV10 with zero-point terms was off by 0.18 eV on average (8%), and missed our mark on the changes between like reactions (0.28 eV off, or about 100% of their mean size). On those molecules ωB97M-V (7%) and CCSD(T) (5%) met our marks. The highest step of one atom's removal didn't predict the measured activation energies of eight whole etches of Si and SiO₂, and missed our mark. Three of those, all by halogens or their atoms, had a stage for which no path to a stable product was found, and the other five were off by 0.8 eV on average (about 80%). These checks, and any counts of repeated searches, are from calculations in our DFT code, another code. The quickest 26 of 28 steps that were searched afresh in both codes had the same sort of outcome, though in one a search found only a part of the path. Their r²SCAN+rVV10 barriers and other energies differed by a mean 0.018 eV (under 2%), and by at most 0.05 eV but for two reaction energies (0.13 and 0.28 eV), whose searches probably found different products. The other 2 weren't compared. RPBE has no dispersion term, so can put a state that dispersion binds, as it does a large adsorbed molecule, far too high. The methods' agreement is therefore also counted without it. A value “on a cluster” is a hybrid's on the slab, corrected to the named method on a cluster that is cut from it, and so isn't independent of that hybrid's."]}, {"quantity": "the reaction energy, in eV", "methods_and_checks": ["Plane-wave PAW DFT on slabs in VASP 6.6.1, with no zero-point terms. A learned potential proposed the structures, r²SCAN+rVV10 converged them, and any other method is a single point on those. Where 17 saddles from the same search were set against experiments, mostly for small molecules on silicon and metals, r²SCAN+rVV10's energy from the gas was off by 0.38 eV on average (70% of their mean size), and too low in 16. Against seven measured activation energies of eliminations from silanes, halodisilanes and germanes in the gas, r²SCAN+rVV10 with zero-point terms was off by 0.18 eV on average (8%), and missed our mark on the changes between like reactions (0.28 eV off, or about 100% of their mean size). On those molecules ωB97M-V (7%) and CCSD(T) (5%) met our marks. The highest step of one atom's removal didn't predict the measured activation energies of eight whole etches of Si and SiO₂, and missed our mark. Three of those, all by halogens or their atoms, had a stage for which no path to a stable product was found, and the other five were off by 0.8 eV on average (about 80%). These checks, and any counts of repeated searches, are from calculations in our DFT code, another code. The quickest 26 of 28 steps that were searched afresh in both codes had the same sort of outcome, though in one a search found only a part of the path. Their r²SCAN+rVV10 barriers and other energies differed by a mean 0.018 eV (under 2%), and by at most 0.05 eV but for two reaction energies (0.13 and 0.28 eV), whose searches probably found different products. The other 2 weren't compared. RPBE has no dispersion term, so can put a state that dispersion binds, as it does a large adsorbed molecule, far too high. The methods' agreement is therefore also counted without it. A value “on a cluster” is a hybrid's on the slab, corrected to the named method on a cluster that is cut from it, and so isn't independent of that hybrid's."], "members": [{"member": "0, (*O)₃SiF, bond to *O (a back bond)", "note": "Its own record lists a doubt. It's to the lowest product found, which is at another bond or site than the path. The path's own is -0.90 eV in r²SCAN+rVV10, from a higher form of the surface. This value counts from a form of the surface 0.25 eV below the prepared one in r²SCAN+rVV10. ", "r²SCAN+rVV10": -1.03, "HSE06-D3(BJ)": -1.02, "rev-vdW-DF2": -0.96, "RPBE": -0.59}, {"member": "1, (*O)₂SiF₂, bond to *O (a back bond)", "note": "Its own record lists a doubt. It's to the lowest product found. The path's own is +0.08 eV in r²SCAN+rVV10.", "r²SCAN+rVV10": -0.34, "HSE06-D3(BJ)": -0.25, "rev-vdW-DF2": -0.28, "RPBE": 0.2}, {"member": "2, (*O)SiF₃, bond to *O (a back bond)", "note": "Its own record lists a doubt. It's to the lowest product found. The path's own is +0.63 eV in r²SCAN+rVV10.", "r²SCAN+rVV10": 0.44, "HSE06-D3(BJ)": 0.47, "rev-vdW-DF2": 0.37, "RPBE": 0.21}], "agreement": {"margin": 0.03, "all methods but RPBE": {"on_each_member's_sign": {"agree": 3, "disagree": 0}, "on_each_pair's_order": {"agree": 3, "disagree": 0}}, "all methods": {"on_each_member's_sign": {"agree": 2, "disagree": 1}, "on_each_pair's_order": {"agree": 2, "disagree": 0, "too_close_to_tell": 1}}, "HSE06-D3(BJ) against r²SCAN+rVV10": {"on_each_member's_sign": {"agree": 3, "disagree": 0}, "on_each_pair's_order": {"agree": 3, "disagree": 0}, "mean_difference": 0.0433, "mean_absolute_difference_as_percent_of_the_mean_size": 7.2, "mean_absolute_difference_in_changes_between_members_as_percent_of_their_mean_size": 5.4}, "rev-vdW-DF2 against r²SCAN+rVV10": {"on_each_member's_sign": {"agree": 3, "disagree": 0}, "on_each_pair's_order": {"agree": 3, "disagree": 0}, "mean_difference": 0.02, "mean_absolute_difference_as_percent_of_the_mean_size": 11.0, "mean_absolute_difference_in_changes_between_members_as_percent_of_their_mean_size": 9.5}, "RPBE against r²SCAN+rVV10": {"on_each_member's_sign": {"agree": 2, "disagree": 1}, "on_each_pair's_order": {"agree": 2, "disagree": 0, "too_close_to_tell": 1}, "mean_difference": 0.25, "mean_absolute_difference_as_percent_of_the_mean_size": 66.9, "mean_absolute_difference_in_changes_between_members_as_percent_of_their_mean_size": 52.4}}}]}